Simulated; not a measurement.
{"formula": "MnNi4Ir", "space_group": "Cmmm", "property": "Mössbauer parameters", "of": {"nucleus": "193Ir"}, "method": {"name": "r²SCAN", "program": "dft", "known_error": "These runs use the DFT code's usual PAW data, as the ground state did."}, "notes": ["The hyperfine field rests on the calculated magnetic order, leaves out its orbital and dipolar parts, which can be as large, and isn't given as a value. It has hardly been tested at this nucleus, and may be several times off.", "Spin–orbit coupling is left out, which can move the gradients at and beside Ir. In our tests it moved some heavy elements' by next to nothing, and Bi's in Bi₂Se₃ by over half.", "The gradients are those of the magnetic state, whose order, uneven filling of the orbitals or slight distortion can give a site a gradient or an asymmetry that the structure's symmetry forbids.", "The remaining notes are on the crystal's structure and ground state.", "r²SCAN can give a metal moments that are too large, or that the real one lacks, and can choose the wrong order."], "structure": {"cell": {"a": 3.604, "b": 10.715, "c": 3.623}, "sites": [["Mn", "2a", 0, 0, 0], ["Ni", "4i", 0, 0.3282, 0], ["Ni", "4j", 0, 0.1727, 0.5], ["Ir", "2c", 0.5, 0, 0.5]], "relaxed_in": "r²SCAN", "starting_structure": "a calculated one from the Alexandria database"}, "values": {"sites": {"Ir": {"isomer_shift_mm_per_s": 0.8, "quadrupole_splitting_mm_per_s": -1.18, "Vzz_1e21_V_per_m2": -7.39, "asymmetry": 0.48, "Vzz_axis": "along b", "contact_hyperfine_field_T": null}}}, "ground_state": {"method": "r²SCAN", "program": "dft", "energy_above_hull_meV_per_atom": 50, "magnetic_order": "ferromagnetic"}, "notes_on_the_results": {"notes": ["The parameters are for atoms at rest. Velocities are for the γ ray of 73 keV. The splitting has the sign of eQVzz, for the ground level's tabulated quadrupole moment Q of +751 mb (Stone, IAEA, INDC(NDS)-0833, 2021).", "At Ir the calculation gives a contact hyperfine field of −116.2 T, counted as positive along the crystal's net spin moment.", "By Löwdin's projections in the DFT code, Ir's d orbitals hold 8.17 electrons, and dxy + dx²−y² − (dxz + dyz)/2 − dz² is −0.01, with z along the axis of Vzz. These counts move charge from anions to cations, so they compare only between sites with like neighbours, and to about 0.03 electron. A positive imbalance makes Vzz more positive, but uneven p orbitals, which aren't counted, often outweigh it.", "The isomer shift is against Ir metal, from the density at the nucleus by a straight line that is fitted to the measured shifts of 7 sites. So few sites make the known error itself unsure, and five of them are complex ions, which we calculated in salts of our own choice."]}, "run_times": {"this_property": ["r²SCAN single point with electric field gradients (6 atoms, 5,760 k-points, spin-polarised): 1.9 min on 16 vCPUs (Intel Xeon).", "r²SCAN single point with electric field gradients on a coarser k-mesh as a check (6 atoms, 2,700 k-points, spin-polarised): 2.7 min on 4 vCPUs (Intel Xeon).", "r²SCAN single point (6 atoms, 1,344 k-points, spin-polarised): 3.0 min on 4 vCPUs (Intel Xeon).", "Together these used 53 vCPU-minutes."]}}